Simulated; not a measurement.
{"formula": "Ca2SiO4", "space_group": "P2_1/c", "property": "lattice thermal conductivity", "of": {"temperature_K": 300}, "method": {"name": "the phonons' Boltzmann equation with three-phonon, four-phonon and isotope scattering, and wave-like tunnelling between branches, on forces from r²SCAN", "program": "The DFT code, phono3py 4.13 and FourPhonon 1.3, with our own scripts for the force constants", "known_error": "In our test of r²SCAN near 300 K on 44 crystals that are bonded in three dimensions, it lay typically 13% above single crystals' measured values and 50% above polycrystals', and one in ten was off by a factor of 2."}, "notes": ["The crystal is taken as perfectly ordered, and any mixing of its elements on one kind of site, as in a solid solution, would usually lower the conductivity, and greatly if their masses differ widely.", "The conductivity is a mean over directions, for the perfect lattice as it is at 0 K, whether or not that survives to this temperature.", "The force constants were fitted to the forces in 70 randomly displaced supercells, with Born charges found by perturbation theory with r²SCAN.", "The strongest bonds set the cubic forces' share, which says little of a loosely held atom.", "The carriers' medians are weighted by the heat that each mode carries, and that of the free path needn't be the product of the other two. These medians follow whichever modes still carry the heat, so more scattering can raise them.", "Branches are counted from the lowest at each wavevector.", "The phonons' mesh has 225 wavevectors, and a listed mode's share of the heat is that of all its equivalent wavevectors together. The modes nearest Γ also stand for the longer waves that the mesh misses, so their shares, and those of the lowest frequencies, depend on the mesh.", "Tunnelling between branches is in the conductivity, and is left out of the shares of the heat and of the medians.", "An element's sites are numbered in the order in which the structure lists them.", "Wavevectors q are in the reciprocal axes of the conventional cell.", "The remaining notes are on the crystal's structure and ground state.", "A crystal with this formula and space group has been made, but this one began from another, predicted structure, and needn't have the same arrangement of atoms.", "The gap in r²SCAN is typically 20 to 30% too narrow, by our tests."], "structure": {"cell": {"a": 5.721, "b": 8.221, "c": 9.109, "beta": 118.4}, "sites": [["Ca", "4e", 0.0832, 0.1573, 0.3729], ["Ca", "4e", 0.3524, 0.0124, 0.1357], ["Si", "4e", 0.2573, 0.694, 0.9625], ["O", "4e", 0.0152, 0.6802, 0.4344], ["O", "4e", 0.1691, 0.6037, 0.7863], ["O", "4e", 0.2877, 0.5611, 0.1034], ["O", "4e", 0.4759, 0.1936, 0.9771]], "relaxed_in": "r²SCAN", "starting_structure": "a calculated one from the Materials Project"}, "values": {"conductivity_W_per_m_K": 3.9, "conductivity_by_axis_W_per_m_K": {"a": 4.3, "b": 3.7, "c": 4.1}, "principal_conductivities_W_per_m_K": [3.6, 3.7, 4.4], "isotopically_pure_conductivity_W_per_m_K": 3.9, "conductivity_in_100_nm_grains_W_per_m_K": 3.0, "conductivity_by_axis_within_one_100_nm_grain_W_per_m_K": {"a": 3.3, "b": 2.8, "c": 3.1}, "frequency_below_which_heat_is_carried_in_100_nm_grains_cm-1": {"50%": 84, "90%": 239}, "percent_of_heat_by_the_lowest_three_branches_in_100_nm_grains": 63, "lattice_thermal_diffusivity_mm2_per_s": 1.7, "isochoric_heat_capacity_MJ_per_m3_K": 2.23, "heat_carriers": {"median_free_path_nm": 24, "median_speed_km_per_s": 3.5, "median_lifetime_ps": 5.8, "percent_of_heat_capacity_that_carries_half_the_heat": 0.74}, "frequency_below_which_heat_is_carried_cm-1": {"50%": 71, "90%": 202}, "percent_of_heat_by_frequency_cm-1": {"0 to 50": 25, "50 to 100": 44, "100 to 150": 14, "150 to 200": 6, "200 to 250": 3, "250 to 300": 2, "over 300": 5}, "percent_of_heat_by_branch": {"1": 25, "2": 23, "3": 24, "4": 3, "5": 3, "6": 3, "7 to 84": 20}, "modes_that_carry_the_most_heat": [{"branch": 3, "at": "q = (1/9, 0, −1/5)", "equivalent_wavevectors": 2, "frequency_cm-1": 63, "speed_km_per_s": 7.5, "lifetime_ps": 12, "percent_of_heat": 3.3}, {"branch": 3, "at": "q = (1/9, 0, 0)", "equivalent_wavevectors": 2, "frequency_cm-1": 51, "speed_km_per_s": 6.7, "lifetime_ps": 16, "percent_of_heat": 3.3}, {"branch": 3, "at": "q = (0, 1/5, 0)", "equivalent_wavevectors": 2, "frequency_cm-1": 56, "speed_km_per_s": 6.5, "lifetime_ps": 13, "percent_of_heat": 3.3}, {"branch": 1, "at": "q = (1/9, 1/5, 0)", "equivalent_wavevectors": 4, "frequency_cm-1": 37, "speed_km_per_s": 3.5, "lifetime_ps": 23, "percent_of_heat": 2.5}, {"branch": 3, "at": "q = (1/9, 1/5, −1/5)", "equivalent_wavevectors": 4, "frequency_cm-1": 84, "speed_km_per_s": 6.7, "lifetime_ps": 5.8, "percent_of_heat": 2.4}, {"branch": 3, "at": "q = (1/9, 1/5, 0)", "equivalent_wavevectors": 4, "frequency_cm-1": 77, "speed_km_per_s": 6.5, "lifetime_ps": 6.0, "percent_of_heat": 2.3}, {"branch": 3, "at": "q = (0, 0, 1/5)", "equivalent_wavevectors": 2, "frequency_cm-1": 54, "speed_km_per_s": 6.3, "lifetime_ps": 11, "percent_of_heat": 2.3}, {"branch": 2, "at": "q = (0, 1/5, 0)", "equivalent_wavevectors": 2, "frequency_cm-1": 35, "speed_km_per_s": 4.2, "lifetime_ps": 18, "percent_of_heat": 1.9}], "heat_capacity_weighted_anharmonic_linewidth_percent_of_frequency": 2.0, "cubic_forces_at_classical_thermal_displacements_percent_of_harmonic": 15, "four_phonon_percent_of_heat_carrying_phonons_scattering": 6, "tunnelling_percent_of_conductivity": 13}, "ground_state": {"method": "r²SCAN", "program": "dft", "energy_above_hull_meV_per_atom": 7, "magnetic_order": "none"}, "notes_on_the_results": {"notes": ["The direction of the lowest principal value lies 20° from the normal to a and b.", "The conductivity would be 7% higher without four-phonon scattering, and unchanged in the relaxation-time approximation.", "Our own correction for the longest sound waves, which phono3py's mesh samples poorly, gives 15% of the conductivity.", "The grains' walls are taken to scatter every phonon. The conductivity in grains includes 0.51 W/(m K) of tunnelling, which was calculated again with the walls' scattering added to the modes' widths. The values by axis within one grain include tunnelling.", "Tunnelling isn't calculated again for the mean values without four-phonon scattering and with one isotope of each element, but is held at 0.51 W/(m K).", "By the fitted force constants, the lowest optical mode at Γ is 111 cm⁻¹, with 42% of its kinetic energy on Ca (33% on Ca1), 41% on O (17% on O4 and 12% on O1) and 17% on Si; and the lowest mode of the waves that double the cell, at q = (0, 1/2, 0), is 71 cm⁻¹, with 48% of its kinetic energy on Ca (27% on Ca1 and 21% on Ca2), 37% on O (12% on O4) and 16% on Si. A mode can be low because its atoms are heavy, so these shares needn't show which atom is held most loosely.", "A separate calculation of its harmonic spectrum, by frozen waves, found no imaginary mode at its own wavevectors.", "The remaining notes are on the crystal's structure and ground state.", "The crystal lies 7 meV per atom above another structure of this formula, a measured one (COD 9014595) in space group Pnma."]}, "run_times": {"this_property": ["Drawing of randomly displaced supercells: 3 s on 4 vCPUs (AMD EPYC).", "r²SCAN single point, 74 runs: from 7 s (112 atoms, 2 k-points) to 46 s (140 atoms, 2×2×2 k-mesh) on 16 vCPUs (AMD EPYC), summing to 21 min.", "r²SCAN DFPT permittivity and Born charges with their ground state (28 atoms, 24 k-points, further k-points of its own for the field's response): 20 s on 16 vCPUs (AMD EPYC).", "phono3py and FourPhonon, phonon Boltzmann transport with three-phonon scattering and randomly sampled four-phonon processes, after a fit of force constants to given forces (28 atoms, 225 three-phonon q-points): 8.0 min on 16 vCPUs (Intel Xeon).", "Together these used 7.8 vCPU-hours."]}}